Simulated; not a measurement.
{"formula": "Rb2AgAlSb2", "space_group": "Ibam", "property": "orbital make-up of the electronic states", "method": {"name": "r²SCAN+rVV10, with Löwdin's projections of the states", "program": "our DFT code", "known_error": "In our tests on 61 crystals, our DFT code and VASP agreed within 0.05 eV on a centre and 1 point on a share nine times in ten, but another choice of orbitals often changes a share by 10 to 60% of itself, and typically moves a centre by 0.1 eV, or by 0.3 for an early metal's d and 0.7 for a metal's p."}, "notes": ["Our DFT code projects the states on free atoms' orbitals, made orthogonal by Löwdin's method, and our own script averages over energy, so counts and shares are approximate.", "A shell's centre is the mean energy of the middle 80% of its filled states, over all its element's atoms, and its marks are the means around their 10% and 90% points. Its count includes its share of the bonds, so a formally empty shell has one too.", "The shares of the highest filled and the lowest empty state are means over any states that are degenerate with them. Those within 0.3 eV can differ, since a flatter band nearby can outweigh that state.", "These states are calculated without spin–orbit coupling, which would split Rb 4p and Sb 5p."], "caution": "Some of these results are doubtful; see the notes after them.", "structure": {"cell": {"a": 6.734, "b": 16.669, "c": 6.697}, "sites": [["Rb", "8j", 0.2245, 0.172, 0], ["Ag", "4a", 0, 0, 0.25], ["Al", "4b", 0.5, 0, 0.25], ["Sb", "8j", 0.2225, 0.4061, 0]], "relaxed_in": "r²SCAN+rVV10", "starting_structure": "a calculated one from the Alexandria database"}, "values": {"filled_shells": {"Rb 4p": {"electrons_per_atom": 6.0, "centre_eV": -12.26, "lower_mark_eV": -12.4, "upper_mark_eV": -12.1}, "Ag 4d": {"electrons_per_atom": 9.9, "centre_eV": -4.27, "lower_mark_eV": -4.8, "upper_mark_eV": -3.3}, "Al 3p": {"electrons_per_atom": 2.0, "centre_eV": null, "lower_mark_eV": null, "upper_mark_eV": -1.5}, "Sb 5s": {"electrons_per_atom": 1.6, "centre_eV": -8.87, "lower_mark_eV": -10.1, "upper_mark_eV": -4.4}, "Sb 5p": {"electrons_per_atom": 4.2, "centre_eV": -2.08, "lower_mark_eV": -4.7, "upper_mark_eV": -0.4}}, "shares_within_0.3_eV_of_the_valence_band_top_percent": {"Sb 5p": 84, "Ag 4d": 7, "Al 3p": 2, "the rest": 7}, "shares_within_0.3_eV_of_the_conduction_band_bottom_percent": {"Sb 5p": 12, "Ag 4d": 3, "Al 3p": 1, "the rest": 84}, "shares_of_the_highest_filled_state_percent": {"Sb 5p": 86, "Ag 4d": 7, "Al 3p": 5, "the rest": 2}, "shares_of_the_lowest_empty_state_percent": {"Sb 5p": 7, "Ag 4d": 3, "the rest": 90}}, "ground_state": {"method": "r²SCAN+rVV10", "program": "our DFT code", "energy_above_hull_meV_per_atom": 5, "magnetic_order": "none"}, "notes_on_the_results": {"notes": ["Part of Al 3p lies far down, among the s bands, which pull its lower mark down to −9.5 eV, and can pull its centre too, which comes out at −4.40 eV, so neither is given as a value.", "Energies are from the valence-band top, and states are counted down to −12 eV, or −17 for Rb 4p, Al 3p, Sb 5s and Sb 5p. A shell may have gaps between its marks, so its centre is a mean and needn't be a level. Weight in a distant band can pull a mark far out, and the centre too.", "The highest energy at which Rb 4p holds most of the states is −12.08 eV, and the next band begins 1.65 eV above that.", "The rest of the states lies in shells that aren't named, such as most elements' outer s, or in no orbital, as between the atoms. At the conduction-band bottom it is so large that the named shells are a poor description. Most metals' empty p shells aren't projected on, so their neighbours' counts and shares take in part of that weight.", "The remaining notes are on the crystal's structure and ground state.", "In r²SCAN+rVV10, a gap as narrow as this crystal's is often half the real one, or less."]}, "run_times": {"this_property": ["Our DFT code, r²SCAN+rVV10 single point with density of states (12 atoms, 5×5×5 k-mesh, 9×9×9 k-mesh for the density of states): 37 s on 16 vCPUs (Intel Xeon)."]}}